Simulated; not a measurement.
{"formula": "Ca6Zn2Sn", "space_group": "Immm", "property": "electric field gradients and quadrupole couplings", "method": {"name": "r²SCAN", "program": "dft", "known_error": "In our tests on 74 crystals, 83 quadrupole couplings of various elements lay typically 10% from the measured ones, and within 25% four times in five, though small ones can be far off."}, "notes": ["The gradients are for atoms at rest. Vzz is the tensor's principal value of largest size. A coupling is the size of eQVzz/h, for the isotope's tabulated quadrupole moment Q (Stone, IAEA, INDC(NDS)-0833, 2021). A site's number counts its element's sites in the structure's order.", "Spin–orbit coupling is left out, which can move the gradients at and beside Sn. In our tests it moved some heavy elements' by next to nothing, and Bi's in Bi₂Se₃ by over half."], "caution": "Some of these results are doubtful; see the notes after them.", "structure": {"cell": {"a": 10.167, "b": 10.297, "c": 10.563}, "sites": [["Ca", "8l", 0, 0.2966, 0.2449], ["Ca", "8m", 0.2128, 0, 0.1752], ["Ca", "8n", 0.2722, 0.3178, 0], ["Zn", "4g", 0, 0.1302, 0], ["Zn", "4i", 0, 0, 0.3837], ["Sn", "2b", 0, 0.5, 0.5], ["Sn", "2d", 0.5, 0, 0.5]], "relaxed_in": "r²SCAN", "starting_structure": "a calculated one from the Alexandria database"}, "values": {"sites": {"Ca1": {"Vzz_1e21_V_per_m2": 1.62, "asymmetry": 0.61, "isotope": "43Ca", "quadrupole_coupling_size_MHz": 1.6, "highest_NQR_line_MHz": 0.329}, "Ca2": {"Vzz_1e21_V_per_m2": 0.96, "asymmetry": 0.73, "isotope": "43Ca", "quadrupole_coupling_size_MHz": 0.949, "highest_NQR_line_MHz": 0.192}, "Ca3": {"Vzz_1e21_V_per_m2": -2.14, "asymmetry": 0.05, "isotope": "43Ca", "quadrupole_coupling_size_MHz": 2.11, "highest_NQR_line_MHz": 0.452}, "Zn1": {"Vzz_1e21_V_per_m2": -4.89, "asymmetry": 0.31, "Vzz_axis": "along a", "isotope": "67Zn", "quadrupole_coupling_size_MHz": 14.4, "highest_NQR_line_MHz": 4.25}, "Zn2": {"Vzz_1e21_V_per_m2": 1.92, "asymmetry": 0.01, "Vzz_axis": "along c (towards a neighbouring Zn)", "isotope": "67Zn", "quadrupole_coupling_size_MHz": 5.66, "highest_NQR_line_MHz": 1.7}, "Sn1": {"Vzz_1e21_V_per_m2": -6.8, "asymmetry": 0.93}, "Sn2": {"Vzz_1e21_V_per_m2": -4.73, "asymmetry": 0.45}}}, "ground_state": {"method": "r²SCAN", "program": "dft", "energy_above_hull_meV_per_atom": 26, "magnetic_order": "none"}, "notes_on_the_results": {"notes": ["At Ca1, Ca2, Ca3, Sn1 and Sn2, a coarser mesh of k-points may change the gradient by up to a quarter, or by 0.04 × 10²¹ V/m² where it is small.", "Where the asymmetry is near 1, Vzz's sign and axis say little."]}, "run_times": {"this_property": ["r²SCAN single point with electric field gradients, 2 runs (18 atoms): 20 s (192 k-points) and 27 s (7×7×7 k-mesh) on 16 vCPUs (AMD EPYC)."]}}